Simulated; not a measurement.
{"formula": "Pd3Ag", "space_group": "Pm-3m", "property": "orbital make-up of the electronic states", "method": {"name": "r²SCAN, with Löwdin's projections of the states", "program": "our DFT code", "known_error": "In our tests on 61 crystals, our DFT code and VASP agreed within 0.05 eV on a centre and 1 point on a share nine times in ten, but another choice of orbitals often changes a share by 10 to 60% of itself, and typically moves a centre by 0.1 eV, or by 0.3 for an early metal's d and 0.7 for a metal's p."}, "notes": ["Our DFT code projects the states on free atoms' orbitals, made orthogonal by Löwdin's method, and our own script averages over energy, so counts and shares are approximate."], "caution": "Some of these results are doubtful; see the notes after them.", "values": {"filled_shells": null, "shares_at_the_fermi_level_percent": null}, "structure": {"cell": {"a": 3.953}, "sites": [["Pd", "3c", 0, 0.5, 0.5], ["Ag", "1a", 0, 0, 0]], "relaxed_in": "r²SCAN", "starting_structure": "a calculated one from the Alexandria database"}, "ground_state": {"method": "r²SCAN", "program": "our DFT code", "energy_above_hull_meV_per_atom": 10, "magnetic_order": "ferromagnetic", "kind_of_order_is_decided_in_this_method": false}, "notes_on_the_results": {"notes": ["A run for this analysis departs from the ground state's: a moment differs by 0.19 μB. So one of the two isn't converged, or they are in different states. For that reason its figures, which follow, don't count as the crystal's values. Filled states per atom, of the shells that this analysis covers, with their centre, and in brackets their mean energies around the 10% and the 90% mark: Pd 4d, 9.4 electrons at −2.26 eV (−4.53 to −0.59); Ag 4d, 9.8 electrons at −4.23 eV (−5.22 to −1.80). Energies are from the Fermi level, and states are counted down to −12 eV. A shell may have gaps between its marks, and a little weight in a distant band can pull either one far out.", "A run for this analysis departs from the ground state's: a moment differs by 0.19 μB. So one of the two isn't converged, or they are in different states. For that reason its figures, which follow, don't count as the crystal's values. States at the Fermi level, per eV and per atom of each element: Pd 4d 1.161 and Ag 4d 0.052. So the states there are 91% Pd 4d, 1% Ag 4d and 8% in other orbitals. All the states, of both spins, per eV and atom: 0.961 at the Fermi level. Below it they average 1.046 over 0.3 eV and 1.826 over 1.5 eV, and above it 0.821 and 0.368. Within 1.5 eV of the Fermi level, and averaged over about 0.1 eV, that density is highest (2.86) at −0.80 eV, and stays above half of that from −1.53 to −0.48 eV, which reaches beyond those 1.5 eV. It is lowest (0.23) at +0.70 eV.", "The remaining notes are on the crystal's structure and ground state.", "Learned potentials relaxed some other structures of this formula and put them higher, and DFT didn't calculate them, so one may still be lower.", "The magnetic order is undecided, since the lowest states are too close to rank with confidence. DFT often gives a metal weak moments that the real one lacks, so this one's may not be real."]}, "run_times": {"this_property": ["Our DFT code, r²SCAN single point with density of states, 4 runs (4 atoms, 17×17×17 k-mesh for the density of states, spin-polarised): from 25 s (9×9×9 k-mesh) to 1.9 min (14×14×14 k-mesh) on 4 vCPUs (AMD EPYC), summing to 4.5 min."]}}